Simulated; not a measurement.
{"formula": "La4IrGe3", "space_group": "Pmm2", "property": "a calculation that gave no result", "of": {"calculation": "magnetocrystalline anisotropy", "settings": {"functional": "r2SCAN", "self-consistent": false}}, "method": {"name": "magnetocrystalline anisotropy, for the crystal as relaxed in r²SCAN", "program": "dft"}, "caution": "The crystal's structure or ground state is in some doubt; see the notes after the results.", "structure": {"cell": {"a": 4.217, "b": 4.466, "c": 11.179}, "sites": [["La", "1a", 0, 0, 0], ["La", "1b", 0, 0.5, 0.4803], ["La", "1c", 0.5, 0, 0.7045], ["La", "1d", 0.5, 0.5, 0.2138], ["Ir", "1a", 0, 0, 0.2718], ["Ge", "1b", 0, 0.5, 0.7724], ["Ge", "1c", 0.5, 0, 0.4124], ["Ge", "1d", 0.5, 0.5, 0.922]], "relaxed_in": "r²SCAN", "starting_structure": "a calculated one from the Alexandria database"}, "ground_state": {"method": "r²SCAN", "program": "dft", "energy_above_hull_meV_per_atom": 86, "magnetic_order": "ferromagnetic", "kind_of_order_is_decided_in_this_method": false}, "notes_on_the_results": {"notes": ["The anisotropy is not settled, since the spins' response to spin–orbit coupling could not be solved.", "The remaining notes are on the crystal's structure and ground state.", "The magnetic order is undecided, since a rougher run with opposed spins, which are slight within the atomic spheres, ended near or below parallel spins and wasn't followed up. DFT often gives a metal weak moments that the real one lacks, so this one's may not be real."]}, "run_times": {"this_calculation": ["r²SCAN single point with force-theorem magnetic anisotropy, stopped by an error (8 atoms, 216 k-points, spin-polarised): 67 s on 16 vCPUs (AMD EPYC)."]}}